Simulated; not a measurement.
{"formula": "Ta12MoO33", "space_group": "C2", "property": "infrared spectrum", "method": {"name": "r²SCAN, from the harmonic vibrations at Γ and the Born charges", "program": "dft", "known_error": "In our tests of r²SCAN on 200 measured infrared and Raman lines of 41 crystals, half of the frequencies were within 1.6% and nine in ten within 7%, soft ones worst, but no intensity was compared with a measurement."}, "notes": ["By symmetry, the optical modes are 67A + 68B, seen in both Raman and infrared spectra.", "Only a few kinds of bond are examined in naming a mode's motion, so it may also stretch others.", "The lines are at their harmonic, transverse frequencies. Stability away from Γ wasn't calculated. Intensities are areas, averaged over directions and for a mole of the formula as it's written. A relative one has the largest as 100. Brackets give the direction of the field that is absorbed. Only the main shares of the kinetic energy are given.", "The values leave out spin–orbit coupling.", "The remaining notes are on the crystal's structure and ground state.", "The gap in r²SCAN is typically 20 to 30% too narrow, by our tests."], "caution": "Some of these results are doubtful; see the notes after them.", "values": {"infrared_active_lines": 135, "strongest_line_cm-1": 527, "its_intensity_km_per_mol": 9001, "total_intensity_km_per_mol": 85407, "highest_polar_longitudinal_frequency_cm-1": 1039, "lines": [{"frequency_cm-1": 36, "symmetry": "A (∥ b)", "relative_intensity": 3, "raman_active": true, "kinetic_energy": "Ta 89%"}, {"frequency_cm-1": 42, "symmetry": "B (⊥ b)", "relative_intensity": 0, "raman_active": true, "kinetic_energy": "Ta 95%"}, {"frequency_cm-1": 52, "symmetry": "A (∥ b)", "relative_intensity": 0, "raman_active": true, "kinetic_energy": "Ta 88%"}, {"frequency_cm-1": 56, "symmetry": "B (⊥ b)", "relative_intensity": 0, "raman_active": true, "kinetic_energy": "Ta 90%"}, {"frequency_cm-1": 62, "symmetry": "B (⊥ b)", "relative_intensity": 0, "raman_active": true, "kinetic_energy": "Ta 91%"}, {"frequency_cm-1": 63, "symmetry": "A (∥ b)", "relative_intensity": 0, "raman_active": true, "kinetic_energy": "Ta 92%"}, {"frequency_cm-1": 67, "symmetry": "A (∥ b)", "relative_intensity": 0, "raman_active": true, "kinetic_energy": "Ta 93%"}, {"frequency_cm-1": 69, "symmetry": "B (⊥ b)", "relative_intensity": 0, "raman_active": true, "kinetic_energy": "Ta 79%, O 16%"}, {"frequency_cm-1": 72, "symmetry": "A (∥ b)", "relative_intensity": 0, "raman_active": true, "kinetic_energy": "Ta 89%"}, {"frequency_cm-1": 73, "symmetry": "B (⊥ b)", "relative_intensity": 0, "raman_active": true, "kinetic_energy": "Ta 87%"}, {"frequency_cm-1": 96, "symmetry": "A (∥ b)", "relative_intensity": 0, "raman_active": true, "kinetic_energy": "Ta 56%, Mo 25%, O 19%"}, {"frequency_cm-1": 99, "symmetry": "A (∥ b)", "relative_intensity": 0, "raman_active": true, "kinetic_energy": "Ta 89%"}, {"frequency_cm-1": 99, "symmetry": "B (⊥ b)", "relative_intensity": 0, "raman_active": true, "kinetic_energy": "Ta 73%, O 26%"}, {"frequency_cm-1": 100, "symmetry": "B (⊥ b)", "relative_intensity": 0, "raman_active": true, "kinetic_energy": "O 71%, Ta 29%"}, {"frequency_cm-1": 105, "symmetry": "B (⊥ b)", "relative_intensity": 0, "raman_active": true, "kinetic_energy": "Ta 94%"}, {"frequency_cm-1": 107, "symmetry": "A (∥ b)", "relative_intensity": 0, "raman_active": true, "kinetic_energy": "Ta 84%"}, {"frequency_cm-1": 107, "symmetry": "B (⊥ b)", "relative_intensity": 0, "raman_active": true, "kinetic_energy": "Ta 93%"}, {"frequency_cm-1": 109, "symmetry": "A (∥ b)", "relative_intensity": 1, "raman_active": true, "kinetic_energy": "Ta 57%, Mo 27%, O 15%"}, {"frequency_cm-1": 116, "symmetry": "B (⊥ b)", "relative_intensity": 0, "raman_active": true, "kinetic_energy": "Ta 62%, O 30%"}, {"frequency_cm-1": 124, "symmetry": "A (∥ b)", "relative_intensity": 0, "raman_active": true, "kinetic_energy": "Ta 67%, O 32%"}, {"frequency_cm-1": 126, "symmetry": "B (⊥ b)", "relative_intensity": 9, "raman_active": true, "kinetic_energy": "Ta 50%, O 35%"}, {"frequency_cm-1": 129, "symmetry": "A (∥ b)", "relative_intensity": 0, "raman_active": true, "kinetic_energy": "O 63%, Ta 37%"}, {"frequency_cm-1": 138, "symmetry": "A (∥ b)", "relative_intensity": 0, "raman_active": true, "kinetic_energy": "Ta 63%, O 37%"}, {"frequency_cm-1": 142, "symmetry": "B (⊥ b)", "relative_intensity": 12, "raman_active": true, "kinetic_energy": "Ta 36%, Mo 34%, O 30%"}, {"frequency_cm-1": 146, "symmetry": "A (∥ b)", "relative_intensity": 0, "raman_active": true, "kinetic_energy": "Ta 61%, O 38%"}, {"frequency_cm-1": 153, "symmetry": "B (⊥ b)", "relative_intensity": 3, "raman_active": true, "kinetic_energy": "Ta 78%, O 20%"}, {"frequency_cm-1": 160, "symmetry": "B (⊥ b)", "relative_intensity": 15, "raman_active": true, "kinetic_energy": "O 46%, Ta 31%, Mo 23%"}, {"frequency_cm-1": 165, "symmetry": "B (⊥ b)", "relative_intensity": 0, "raman_active": true, "kinetic_energy": "O 54%, Ta 38%"}, {"frequency_cm-1": 169, "symmetry": "A (∥ b)", "relative_intensity": 3, "raman_active": true, "kinetic_energy": "O 86%"}, {"frequency_cm-1": 172, "symmetry": "A (∥ b)", "relative_intensity": 0, "raman_active": true, "kinetic_energy": "Ta 65%, O 35%"}, {"frequency_cm-1": 176, "symmetry": "B (⊥ b)", "relative_intensity": 4, "raman_active": true, "kinetic_energy": "Ta 72%, O 21%"}, {"frequency_cm-1": 186, "symmetry": "A (∥ b)", "relative_intensity": 0, "raman_active": true, "kinetic_energy": "Ta 53%, O 47%"}, {"frequency_cm-1": 189, "symmetry": "A (∥ b)", "relative_intensity": 5, "raman_active": true, "kinetic_energy": "O 96%"}, {"frequency_cm-1": 194, "symmetry": "A (∥ b)", "relative_intensity": 0, "raman_active": true, "kinetic_energy": "Ta 70%, O 30%"}, {"frequency_cm-1": 194, "symmetry": "B (⊥ b)", "relative_intensity": 0, "raman_active": true, "kinetic_energy": "O 90%"}, {"frequency_cm-1": 197, "symmetry": "B (⊥ b)", "relative_intensity": 4, "raman_active": true, "kinetic_energy": "O 53%, Ta 46%"}, {"frequency_cm-1": 202, "symmetry": "A (∥ b)", "relative_intensity": 0, "raman_active": true, "kinetic_energy": "O 93%"}, {"frequency_cm-1": 202, "symmetry": "B (⊥ b)", "relative_intensity": 0, "raman_active": true, "kinetic_energy": "Ta 62%, O 36%"}, {"frequency_cm-1": 208, "symmetry": "B (⊥ b)", "relative_intensity": 0, "raman_active": true, "kinetic_energy": "O 87%"}, {"frequency_cm-1": 212, "symmetry": "B (⊥ b)", "relative_intensity": 0, "raman_active": true, "kinetic_energy": "O 96%"}, {"frequency_cm-1": 216, "symmetry": "A (∥ b)", "relative_intensity": 9, "raman_active": true, "kinetic_energy": "O 54%, Ta 46%"}, {"frequency_cm-1": 223, "symmetry": "B (⊥ b)", "relative_intensity": 36, "raman_active": true, "kinetic_energy": "O 78%, Ta 22%"}, {"frequency_cm-1": 224, "symmetry": "A (∥ b)", "relative_intensity": 57, "raman_active": true, "kinetic_energy": "O 81%, Ta 19%"}, {"frequency_cm-1": 224, "symmetry": "B (⊥ b)", "relative_intensity": 4, "raman_active": true, "kinetic_energy": "O 70%, Ta 25%"}, {"frequency_cm-1": 230, "symmetry": "A (∥ b)", "relative_intensity": 0, "raman_active": true, "kinetic_energy": "Ta 57%, O 43%"}, {"frequency_cm-1": 233, "symmetry": "A (∥ b)", "relative_intensity": 3, "raman_active": true, "kinetic_energy": "O 67%, Ta 33%"}, {"frequency_cm-1": 234, "symmetry": "B (⊥ b)", "relative_intensity": 2, "raman_active": true, "kinetic_energy": "Ta 57%, O 42%"}, {"frequency_cm-1": 234, "symmetry": "A (∥ b)", "relative_intensity": 0, "raman_active": true, "kinetic_energy": "Ta 64%, O 36%"}, {"frequency_cm-1": 238, "symmetry": "B (⊥ b)", "relative_intensity": 24, "raman_active": true, "kinetic_energy": "O 68%, Ta 30%"}, {"frequency_cm-1": 238, "symmetry": "A (∥ b)", "relative_intensity": 0, "raman_active": true, "kinetic_energy": "O 85%"}, {"frequency_cm-1": 242, "symmetry": "A (∥ b)", "relative_intensity": 6, "raman_active": true, "kinetic_energy": "O 91%"}, {"frequency_cm-1": 248, "symmetry": "B (⊥ b)", "relative_intensity": 0, "raman_active": true, "kinetic_energy": "O 74%, Ta 25%"}, {"frequency_cm-1": 250, "symmetry": "B (⊥ b)", "relative_intensity": 6, "raman_active": true, "kinetic_energy": "O 85%"}, {"frequency_cm-1": 251, "symmetry": "A (∥ b)", "relative_intensity": 0, "raman_active": true, "kinetic_energy": "O 59%, Ta 40%"}, {"frequency_cm-1": 255, "symmetry": "B (⊥ b)", "relative_intensity": 21, "raman_active": true, "kinetic_energy": "O 81%, Ta 19%"}, {"frequency_cm-1": 256, "symmetry": "A (∥ b)", "relative_intensity": 0, "raman_active": true, "kinetic_energy": "O 62%, Ta 38%"}, {"frequency_cm-1": 257, "symmetry": "B (⊥ b)", "relative_intensity": 29, "raman_active": true, "kinetic_energy": "O 86%"}, {"frequency_cm-1": 261, "symmetry": "B (⊥ b)", "relative_intensity": 2, "raman_active": true, "kinetic_energy": "O 90%"}, {"frequency_cm-1": 262, "symmetry": "A (∥ b)", "relative_intensity": 0, "raman_active": true, "kinetic_energy": "O 77%, Ta 23%"}, {"frequency_cm-1": 263, "symmetry": "A (∥ b)", "relative_intensity": 0, "raman_active": true, "kinetic_energy": "O 95%"}, {"frequency_cm-1": 265, "symmetry": "B (⊥ b)", "relative_intensity": 7, "raman_active": true, "kinetic_energy": "O 83%, Ta 16%"}, {"frequency_cm-1": 270, "symmetry": "B (⊥ b)", "relative_intensity": 2, "raman_active": true, "kinetic_energy": "O 88%"}, {"frequency_cm-1": 271, "symmetry": "A (∥ b)", "relative_intensity": 0, "raman_active": true, "kinetic_energy": "O 92%"}, {"frequency_cm-1": 271, "symmetry": "B (⊥ b)", "relative_intensity": 7, "raman_active": true, "kinetic_energy": "O 82%"}, {"frequency_cm-1": 274, "symmetry": "A (∥ b)", "relative_intensity": 0, "raman_active": true, "kinetic_energy": "O 91%"}, {"frequency_cm-1": 275, "symmetry": "A (∥ b)", "relative_intensity": 0, "raman_active": true, "kinetic_energy": "O 90%"}, {"frequency_cm-1": 276, "symmetry": "B (⊥ b)", "relative_intensity": 3, "raman_active": true, "kinetic_energy": "O 83%, Ta 16%"}, {"frequency_cm-1": 281, "symmetry": "A (∥ b)", "relative_intensity": 0, "raman_active": true, "kinetic_energy": "O 98%"}, {"frequency_cm-1": 281, "symmetry": "B (⊥ b)", "relative_intensity": 2, "raman_active": true, "kinetic_energy": "O 94%"}, {"frequency_cm-1": 281, "symmetry": "A (∥ b)", "relative_intensity": 0, "raman_active": true, "kinetic_energy": "O 97%"}, {"frequency_cm-1": 287, "symmetry": "B (⊥ b)", "relative_intensity": 1, "raman_active": true, "kinetic_energy": "O 96%"}, {"frequency_cm-1": 290, "symmetry": "A (∥ b)", "relative_intensity": 0, "raman_active": true, "kinetic_energy": "O 92%"}, {"frequency_cm-1": 293, "symmetry": "A (∥ b)", "relative_intensity": 0, "raman_active": true, "kinetic_energy": "O 95%"}, {"frequency_cm-1": 294, "symmetry": "B (⊥ b)", "relative_intensity": 2, "raman_active": true, "kinetic_energy": "O 95%"}, {"frequency_cm-1": 295, "symmetry": "B (⊥ b)", "relative_intensity": 0, "raman_active": true, "kinetic_energy": "O 92%"}, {"frequency_cm-1": 304, "symmetry": "A (∥ b)", "relative_intensity": 0, "raman_active": true, "kinetic_energy": "O 83%, Ta 16%"}, {"frequency_cm-1": 308, "symmetry": "A (∥ b)", "relative_intensity": 0, "raman_active": true, "kinetic_energy": "O 91%"}, {"frequency_cm-1": 312, "symmetry": "B (⊥ b)", "relative_intensity": 13, "raman_active": true, "kinetic_energy": "O 96%"}, {"frequency_cm-1": 315, "symmetry": "B (⊥ b)", "relative_intensity": 12, "raman_active": true, "kinetic_energy": "O 96%"}, {"frequency_cm-1": 337, "symmetry": "B (⊥ b)", "relative_intensity": 2, "raman_active": true, "kinetic_energy": "O 98%"}, {"frequency_cm-1": 340, "symmetry": "A (∥ b)", "relative_intensity": 0, "raman_active": true, "kinetic_energy": "O 96%"}, {"frequency_cm-1": 343, "symmetry": "B (⊥ b)", "relative_intensity": 1, "raman_active": true, "kinetic_energy": "O 95%"}, {"frequency_cm-1": 353, "symmetry": "A (∥ b)", "relative_intensity": 0, "raman_active": true, "kinetic_energy": "O 96%"}, {"frequency_cm-1": 364, "symmetry": "B (⊥ b)", "relative_intensity": 0, "raman_active": true, "kinetic_energy": "O 91%"}, {"frequency_cm-1": 366, "symmetry": "A (∥ b)", "relative_intensity": 0, "raman_active": true, "kinetic_energy": "O 86%"}, {"frequency_cm-1": 380, "symmetry": "B (⊥ b)", "relative_intensity": 0, "raman_active": true, "kinetic_energy": "O 96%"}, {"frequency_cm-1": 383, "symmetry": "B (⊥ b)", "relative_intensity": 0, "raman_active": true, "kinetic_energy": "O 96%"}, {"frequency_cm-1": 384, "symmetry": "A (∥ b)", "relative_intensity": 0, "raman_active": true, "kinetic_energy": "O 93%"}, {"frequency_cm-1": 398, "symmetry": "B (⊥ b)", "relative_intensity": 0, "raman_active": true, "kinetic_energy": "O 95%"}, {"frequency_cm-1": 400, "symmetry": "A (∥ b)", "relative_intensity": 0, "raman_active": true, "kinetic_energy": "O 90%"}, {"frequency_cm-1": 401, "symmetry": "A (∥ b)", "relative_intensity": 0, "raman_active": true, "kinetic_energy": "O 89%"}, {"frequency_cm-1": 410, "symmetry": "A (∥ b)", "relative_intensity": 0, "raman_active": true, "kinetic_energy": "O 93%"}, {"frequency_cm-1": 418, "symmetry": "B (⊥ b)", "relative_intensity": 0, "raman_active": true, "kinetic_energy": "O 83%, Ta 17%"}, {"frequency_cm-1": 421, "symmetry": "A (∥ b)", "relative_intensity": 0, "raman_active": true, "kinetic_energy": "O 94%"}, {"frequency_cm-1": 445, "symmetry": "A (∥ b)", "relative_intensity": 0, "raman_active": true, "kinetic_energy": "O 83%, Ta 17%"}, {"frequency_cm-1": 448, "symmetry": "B (⊥ b)", "relative_intensity": 16, "raman_active": true, "kinetic_energy": "O 84%, Ta 15%"}, {"frequency_cm-1": 452, "symmetry": "B (⊥ b)", "relative_intensity": 21, "raman_active": true, "kinetic_energy": "O 82%, Ta 17%"}, {"frequency_cm-1": 468, "symmetry": "A (∥ b)", "relative_intensity": 0, "raman_active": true, "kinetic_energy": "O 97%"}, {"frequency_cm-1": 469, "symmetry": "B (⊥ b)", "relative_intensity": 8, "raman_active": true, "kinetic_energy": "O 94%"}, {"frequency_cm-1": 476, "symmetry": "B (⊥ b)", "relative_intensity": 5, "raman_active": true, "kinetic_energy": "O 95%"}, {"frequency_cm-1": 477, "symmetry": "A (∥ b)", "relative_intensity": 0, "raman_active": true, "kinetic_energy": "O 96%"}, {"frequency_cm-1": 483, "symmetry": "A (∥ b)", "relative_intensity": 0, "raman_active": true, "kinetic_energy": "O 96%"}, {"frequency_cm-1": 511, "symmetry": "A (∥ b)", "relative_intensity": 0, "raman_active": true, "kinetic_energy": "O 96%", "motion": "stretches Ta–O"}, {"frequency_cm-1": 515, "symmetry": "B (⊥ b)", "relative_intensity": 0, "raman_active": true, "kinetic_energy": "O 96%", "motion": "stretches Ta–O"}, {"frequency_cm-1": 520, "symmetry": "B (⊥ b)", "relative_intensity": 0, "raman_active": true, "kinetic_energy": "O 96%", "motion": "stretches Ta–O"}, {"frequency_cm-1": 525, "symmetry": "A (∥ b)", "relative_intensity": 51, "raman_active": true, "kinetic_energy": "O 97%", "motion": "stretches Ta–O"}, {"frequency_cm-1": 527, "symmetry": "A (∥ b)", "relative_intensity": 100, "raman_active": true, "kinetic_energy": "O 97%", "motion": "stretches Ta–O"}, {"frequency_cm-1": 535, "symmetry": "B (⊥ b)", "relative_intensity": 0, "raman_active": true, "kinetic_energy": "O 99%", "motion": "stretches Ta–O"}, {"frequency_cm-1": 542, "symmetry": "A (∥ b)", "relative_intensity": 51, "raman_active": true, "kinetic_energy": "O 99%", "motion": "stretches Ta–O"}, {"frequency_cm-1": 650, "symmetry": "A (∥ b)", "relative_intensity": 0, "raman_active": true, "kinetic_energy": "O 95%", "motion": "stretches Ta–O"}, {"frequency_cm-1": 654, "symmetry": "A (∥ b)", "relative_intensity": 0, "raman_active": true, "kinetic_energy": "O 99%", "motion": "stretches Ta–O"}, {"frequency_cm-1": 657, "symmetry": "B (⊥ b)", "relative_intensity": 0, "raman_active": true, "kinetic_energy": "O 99%", "motion": "stretches Ta–O"}, {"frequency_cm-1": 661, "symmetry": "B (⊥ b)", "relative_intensity": 0, "raman_active": true, "kinetic_energy": "O 99%", "motion": "stretches Ta–O"}, {"frequency_cm-1": 662, "symmetry": "B (⊥ b)", "relative_intensity": 11, "raman_active": true, "kinetic_energy": "O 97%", "motion": "stretches Ta–O"}, {"frequency_cm-1": 664, "symmetry": "A (∥ b)", "relative_intensity": 0, "raman_active": true, "kinetic_energy": "O 99%", "motion": "stretches Ta–O"}, {"frequency_cm-1": 668, "symmetry": "B (⊥ b)", "relative_intensity": 0, "raman_active": true, "kinetic_energy": "O 99%", "motion": "stretches Ta–O"}, {"frequency_cm-1": 697, "symmetry": "B (⊥ b)", "relative_intensity": 21, "raman_active": true, "kinetic_energy": "O 94%", "motion": "stretches Ta–O"}, {"frequency_cm-1": 711, "symmetry": "A (∥ b)", "relative_intensity": 0, "raman_active": true, "kinetic_energy": "O 94%", "motion": "stretches Ta–O"}, {"frequency_cm-1": 732, "symmetry": "B (⊥ b)", "relative_intensity": 100, "raman_active": true, "kinetic_energy": "O 95%", "motion": "stretches Ta–O"}, {"frequency_cm-1": 749, "symmetry": "A (∥ b)", "relative_intensity": 1, "raman_active": true, "kinetic_energy": "O 93%", "motion": "stretches Ta–O"}, {"frequency_cm-1": 759, "symmetry": "B (⊥ b)", "relative_intensity": 71, "raman_active": true, "kinetic_energy": "O 92%", "motion": "stretches Ta–O"}, {"frequency_cm-1": 770, "symmetry": "A (∥ b)", "relative_intensity": 4, "raman_active": true, "kinetic_energy": "O 90%", "motion": "stretches Ta–O"}, {"frequency_cm-1": 775, "symmetry": "B (⊥ b)", "relative_intensity": 100, "raman_active": true, "kinetic_energy": "O 91%", "motion": "stretches Ta–O"}, {"frequency_cm-1": 849, "symmetry": "B (⊥ b)", "relative_intensity": 44, "raman_active": true, "kinetic_energy": "O 90%", "motion": "stretches Ta–O"}, {"frequency_cm-1": 860, "symmetry": "B (⊥ b)", "relative_intensity": 18, "raman_active": true, "kinetic_energy": "O 87%", "motion": "stretches Ta–O and Mo–O"}, {"frequency_cm-1": 884, "symmetry": "A (∥ b)", "relative_intensity": 2, "raman_active": true, "kinetic_energy": "O 94%", "motion": "stretches Ta–O"}, {"frequency_cm-1": 927, "symmetry": "A (∥ b)", "relative_intensity": 0, "raman_active": true, "kinetic_energy": "O 98%", "motion": "stretches Ta–O"}, {"frequency_cm-1": 950, "symmetry": "B (⊥ b)", "relative_intensity": 2, "raman_active": true, "kinetic_energy": "O 97%", "motion": "stretches Ta–O"}, {"frequency_cm-1": 957, "symmetry": "A (∥ b)", "relative_intensity": 0, "raman_active": true, "kinetic_energy": "O 100%", "motion": "stretches Mo–O and Ta–O"}, {"frequency_cm-1": 1000, "symmetry": "A (∥ b)", "relative_intensity": 0, "raman_active": true, "kinetic_energy": "O 95%", "motion": "stretches Ta–O"}, {"frequency_cm-1": 1007, "symmetry": "B (⊥ b)", "relative_intensity": 0, "raman_active": true, "kinetic_energy": "O 93%", "motion": "stretches Ta–O"}, {"frequency_cm-1": 1015, "symmetry": "B (⊥ b)", "relative_intensity": 0, "raman_active": true, "kinetic_energy": "O 95%", "motion": "stretches Ta–O"}, {"frequency_cm-1": 1017, "symmetry": "A (∥ b)", "relative_intensity": 0, "raman_active": true, "kinetic_energy": "O 96%", "motion": "stretches Ta–O"}, {"frequency_cm-1": 1026, "symmetry": "A (∥ b)", "relative_intensity": 0, "raman_active": true, "kinetic_energy": "O 97%", "motion": "stretches Ta–O"}, {"frequency_cm-1": 1039, "symmetry": "B (⊥ b)", "relative_intensity": 0, "raman_active": true, "kinetic_energy": "O 97%", "motion": "stretches Ta–O"}]}, "structure": {"cell": {"a": 22.381, "b": 3.821, "c": 17.799, "beta": 123.43}, "sites": [["Ta", "4c", 0.035, 0.0015, 0.2862], ["Ta", "4c", 0.0831, 0, 0.6192], ["Ta", "4c", 0.1305, 0.504, 0.2322], ["Ta", "4c", 0.1337, 0.9953, 0.955], ["Ta", "4c", 0.2016, 0.0007, 0.5263], ["Ta", "4c", 0.2474, 0.4982, 0.1372], ["Mo", "2a", 0, 0.2481, 0], ["O", "2b", 0, -0.0002, 0.5], ["O", "4c", 0.0241, 0.0008, 0.6738], ["O", "4c", 0.0337, 0.5005, 0.0982], ["O", "4c", 0.049, -0.0001, 0.8442], ["O", "4c", 0.0504, 0.5015, 0.2696], ["O", "4c", 0.0719, 0.999, 0.0135], ["O", "4c", 0.0898, 0.5, 0.6311], ["O", "4c", 0.1058, 0.002, 0.2307], ["O", "4c", 0.1225, 0.0011, 0.4029], ["O", "4c", 0.1472, 0.0004, 0.5739], ["O", "4c", 0.1492, 0.4976, 0.9905], ["O", "4c", 0.1751, -0.0009, 0.7498], ["O", "4c", 0.1786, 0.4992, 0.1748], ["O", "4c", 0.1969, -0.0015, 0.9183], ["O", "4c", 0.2074, 0.501, 0.3491], ["O", "4c", 0.2218, 0.5008, 0.5189], ["O", "4c", 0.2233, -0.0019, 0.1013]], "relaxed_in": "r²SCAN", "starting_structure": "a calculated one from the Materials Project"}, "ground_state": {"method": "r²SCAN", "program": "dft", "energy_above_hull_meV_per_atom": 0, "magnetic_order": "none"}, "notes_on_the_results": {"notes": ["The second strongest line, at 732 cm⁻¹, is 100% as strong as the strongest, so a small error could make them change places.", "The Born charges, as means over directions and each element's atoms, are 7.28 for Ta, 4.67 for Mo and −2.79 for O. A line's dipole needn't follow from the mean Born charges, since their principal values run from 6.19 to 9.56 for Ta and from −7.39 to −0.71 for O."]}, "run_times": {"this_property": ["r²SCAN DFPT Γ-point phonons, permittivity and Born charges with their ground state (46 atoms, 24 k-points, further k-points of its own for the field's response): 5.3 min on 16 vCPUs (AMD EPYC)."]}}